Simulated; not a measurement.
{"formula": "BaYAgSe3", "space_group": "Cmcm", "property": "surface energy and band edges", "of": {"face": "(1 3 0)", "termination": "Ag, with BaSe at 0.51 Å beneath it as cut"}, "method": {"name": "r²SCAN+rVV10 on a slab, with HSE06 for the band edges that are marked so", "program": "dft", "known_error": "In our tests on ten faces, ionisation energies were on average 0.4 eV off in HSE06 and 0.8 in r²SCAN, and up to 1.1 and 1.7 too low (MgO), and seven faces' affinities 0.3 and 0.4 eV off on average, and up to 0.9 and 1.2; the surface energy is untested."}, "notes": ["The cut breaks 5.9 Ba–Se (3.22 to 3.41 Å), 3.9 Y–Se (2.92 Å) and 2.0 Ag–Se (2.64 Å) bonds per nm², besides 3.9 Ag–Y (3.44 Å) contacts, for the two new faces together.", "The slab is bare and stoichiometric. A learned potential (PET-OMat) chose its cut and starting positions, from which r²SCAN+rVV10 relaxed it, with its middle held. A reconstruction may have been missed.", "The remaining notes are on the crystal's structure and ground state.", "r²SCAN+rVV10 puts Cu's and Ag's filled d levels too high, so such a compound's gap is typically 0.6 to 1.1 eV too narrow, and can close."], "values": {"surface_energy_J_per_m2": 0.59, "ionisation_energy_eV": 4.37, "electron_affinity_eV": 2.76, "ionisation_energy_hse06_eV": 4.61, "electron_affinity_hse06_eV": 2.54, "gap_at_face_eV": 1.61, "tensile_surface_stress_averaged_over_directions_N_per_m": 0.7, "outer_atoms_move_out_from_slab_middle_A": {"Ag": -0.28}}, "structure": {"cell": {"a": 4.253, "b": 14.098, "c": 10.678}, "sites": [["Ag", "4c", 0, 0.4682, 0.25], ["Ba", "4c", 0, 0.7503, 0.25], ["Y", "4a", 0, 0, 0], ["Se", "4c", 0, 0.0787, 0.25], ["Se", "8f", 0, 0.3629, 0.0494]], "relaxed_in": "r²SCAN+rVV10", "starting_structure": "a measured one from the Crystallography Open Database", "slab": {"atoms": 72, "thickness_A": 18.9, "surface_cell": {"a": 9.51, "b": 10.68, "gamma": 90.0}}}, "ground_state": {"method": "r²SCAN+rVV10", "program": "dft", "energy_above_hull_meV_per_atom": 0, "magnetic_order": "none"}, "run_times": {"this_property": ["The learned potential PET-OMat, first guess at the structure, which DFT may not use (12 atoms): 9 s on 4 vCPUs (AMD EPYC).", "The learned potential PET-OMat, screening and relaxations of candidate slabs, 3 runs (at most 128 atoms): from 42 s (1 face) to 4.0 min (14 faces) on 16 vCPUs, summing to 5.6 min.", "r²SCAN+rVV10 relaxation in a fixed cell, 5 runs (cell with vacuum): from 33 s (24 atoms, 8 k-points, 5 steps) to 3.0 min (48 atoms, 4 k-points, 5 steps) on 16 vCPUs, summing to 7.8 min.", "r²SCAN+rVV10 relaxation in a fixed cell (36 atoms, 4 k-points, cell with vacuum, 5 steps): 4 s on one H100 GPU.", "r²SCAN+rVV10 single point, 7 runs: from 10 s (12 atoms, 48 k-points) to 1.9 min (48 atoms, 6 k-points, cell with vacuum) on 4 vCPUs, summing to 5.2 min.", "r²SCAN+rVV10 single point, 5 runs (cell with vacuum): from 15 s (36 atoms, 10 k-points) to 52 s (60 atoms, 10 k-points) on 16 vCPUs (AMD EPYC), summing to 3.3 min.", "r²SCAN+rVV10 single point with band energies, 3 runs (cell with vacuum): from 1.8 min (72 atoms, 6 k-points, bands at 12 k-points) to 2.7 min (60 atoms, 10 k-points, bands at 21 k-points) on 16 vCPUs (AMD EPYC), summing to 7.2 min.", "r²SCAN+rVV10 single point with band energies, 2 runs (12 atoms, bands at 1 k-point): 12 s (24 k-points) and 16 s (48 k-points) on 4 vCPUs (AMD EPYC).", "HSE06 single point (12 atoms, 48 k-points): 20 s on 16 vCPUs (AMD EPYC).", "HSE06 single point (48 atoms, 4 k-points, cell with vacuum): 3.3 h on 32 vCPUs (Intel Xeon).", "HSE06 single point, 2 runs (3 k-points, cell with vacuum): 4.9 min (24 atoms) and 32 min (36 atoms) on 16 vCPUs (AMD EPYC).", "Together these used 121 vCPU-hours and 4 s of an H100.", "These runs were for 3 cuts of its faces together."]}}